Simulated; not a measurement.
{"formula": "Hf3Zr3CrBi2", "space_group": "P-62m", "property": "relaxed structure and formation energy", "method": {"name": "r²SCAN", "program": "our DFT code", "known_error": "On magnetic metals in our tests, it missed measured formation enthalpies by 0.08 eV per atom and volumes by 2% on average. Its competing phases and elements may have used any of our builds. Put on one zero, their energies agreed within 0.13 meV per atom in nine of ten, but about one magnetic run in fifty ended in another state."}, "notes": ["A learned potential took the relaxation's first steps, and DFT finished it. No distortion of lower symmetry was looked for, except any that an order of spins or orbitals brings, so the crystal may be unstable against one.", "The hull is built from a list of measured and predicted phases of these elements, in the same method. Most of those were relaxed by a learned potential and then loosely by DFT, which in a few left the potential's cell as it was.", "In our tests the cohesive energies of 22 transition metals missed by 0.4 eV per atom on average, and a compound carries its elements' errors in proportion.", "Without spin–orbit coupling, which lowers free atoms of Tl, Pb, Bi and Po, the cohesive energy is too high.", "The states at the Fermi level are averaged over about 0.1 eV.", "Our list of phases has no other structure of this formula, so none was compared.", "r²SCAN puts the magnetic metals Cr, Fe and Co too low in energy beside many of their compounds, so one that has been made can seem unstable, most of all where that element is among its competing phases. In our tests, the formation energies of CoSb, Co₂P, Zr₂Co, HfCo₂, FeGe, FeSi and Cr₃Si lay about 0.1 to 0.2 eV per atom above measured ones, but those of Pt's alloys with Cr or Fe (CrPt₃, FePt, FePt₃ and Fe₃Pt) lay about as far below.", "r²SCAN can give a metal moments that are too large, or that the real one lacks, and can choose the wrong order."], "caution": "Some of these results are doubtful; see the notes after them.", "structure": {"cell": {"a": 7.801, "c": 3.827}, "sites": [["Hf", "3f", 0.2356, 0, 0], ["Zr", "3g", 0.608, 0, 0.5], ["Cr", "1b", 0, 0, 0.5], ["Bi", "2c", "1/3", "2/3", 0]], "relaxed_in": "r²SCAN", "before_relaxation": {"source": "a calculated one from the Open Quantum Materials Database", "space_group": "P-62m", "cell": {"a": 7.884, "c": 3.71}, "sites": [["Hf", "3f", 0.2336, 0, 0], ["Zr", "3g", 0.6142, 0, 0.5], ["Cr", "1b", 0, 0, 0.5], ["Bi", "2c", "1/3", "2/3", 0]]}}, "values": {"formation_energy_eV_per_atom": -0.251, "energy_above_hull_meV_per_atom": null, "cohesive_energy_eV_per_atom": 5.16, "band_gap_eV": 0.0, "states_at_fermi_level_per_eV_per_atom": 0.68, "unenhanced_sommerfeld_coefficient_mJ_per_K2_per_mol_of_atoms": 1.61, "density_g_per_cm3": 10.53, "volume_Å3_per_atom": 22.41, "magnetic_order": "ferromagnetic", "kind_of_order_is_decided_in_this_method": false, "net_moment_μB_per_formula_unit": 2.66, "formation_energy_with_spin_orbit_eV_per_atom": -0.232, "band_gap_with_spin_orbit_eV": 0.0, "states_at_fermi_level_with_spin_orbit_per_eV_per_atom": 0.68, "dimensions_of_bonding": 3, "is_polar": false, "nearest_neighbours_Å": {"Hf–Cr": 2.65, "Hf–Bi": 3.05, "Zr–Cr": 3.06}, "neighbours": {"Hf": "2 Cr at 2.65 Å (92° apart), 2 Bi at 3.05 Å, 2 Hf at 3.18 Å and 6 Zr (4 at 3.28 and 2 at 3.48 Å)", "Zr": "1 Cr at 3.06 Å, 4 Bi at 3.07 Å and 6 Hf (4 at 3.28 and 2 at 3.48 Å)", "Cr": "6 Hf at 2.65 Å and 3 Zr at 3.06 Å", "Bi": "3 Hf at 3.05 Å and 6 Zr at 3.07 Å"}, "shortest_distances_of_other_pairs_Å": {"Zr–Zr": 3.83, "Cr–Cr": 3.83, "Bi–Bi": 3.83}, "lowest_mixture_of_other_formulas": null, "energy_above_that_mixture_meV_per_atom": null}, "notes_on_the_results": {"notes": ["The values with spin–orbit coupling rest on a further run, with no atom moved and the spins started along c. All the others leave it out. In our tests on six compounds, our DFT code and VASP differed by 0.01 eV per atom on average in the coupling's effect on the formation energy. The coupling's change in the states at the Fermi level is only rough, above all near a band's edge, since its tetrahedra aren't corrected for the bands' curvature.", "The formation energy is relative to hcp Hf, ω-Zr (lower in r²SCAN than its usual form), antiferromagnetic bcc Cr and rhombohedral Bi.", "The magnetic order is undecided, since the lowest states are too close to rank with confidence."]}, "run_times": {"relaxation_and_ground_state": ["The learned potential PET-OMat, first guess at the structure, which DFT may not use (9 atoms): 8 s on 4 vCPUs (AMD EPYC).", "Our DFT code, r²SCAN single point, 6 runs (9 atoms): from 18 s (250 k-points, light settings) to 85 s (624 k-points, spin-polarised) on 4 vCPUs (AMD EPYC), summing to 3.6 min.", "Our DFT code, r²SCAN single point, 6 runs (spin-polarised): from 9 s (18 atoms, 5×5×5 k-mesh, light settings) to 58 s (18 atoms, 312 k-points) on 16 vCPUs (AMD EPYC), summing to 3.8 min.", "Our DFT code, r²SCAN relaxation, 2 runs (spin-polarised): 30 s (9 atoms, 250 k-points, 6 steps) and 46 s (18 atoms, 120 k-points, 4 steps) on 16 vCPUs (AMD EPYC).", "Our DFT code, r²SCAN relaxation (9 atoms, 250 k-points, 5 steps): 42 s on 4 vCPUs (AMD EPYC).", "Our DFT code, r²SCAN single point with band energies (9 atoms, 624 k-points, bands at 128 k-points, spin-polarised): 42 s on 16 vCPUs (AMD EPYC).", "Our DFT code, r²SCAN single point with density of states (9 atoms, 128 k-points, 1,024-point k-mesh for the density of states, spin-polarised): 20 s on 16 vCPUs (AMD EPYC).", "Our DFT code, r²SCAN+SOC single point with density of states (9 atoms, 128 k-points, 1,024-point k-mesh for the density of states): 55 s on 16 vCPUs (AMD EPYC).", "Together these used 2.2 vCPU-hours."]}}